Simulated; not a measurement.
{"formula": "C8H12MnN2O4S", "space_group": "Pmc2_1", "property": "electric field gradients and quadrupole couplings", "method": {"name": "r²SCAN+rVV10", "program": "dft", "known_error": "In our tests on 74 crystals, none a known magnet or with a U, 83 quadrupole couplings lay typically 10% from the measured ones, but small ones can be far off, and in four salts with nearly degenerate d orbitals Fe's Mössbauer splittings were mostly 1.6 to 3 times too large."}, "notes": ["The gradients are for atoms at rest. Vzz is the tensor's principal value of largest size. A coupling is the size of eQVzz/h, for the isotope's tabulated quadrupole moment Q (Stone, IAEA, INDC(NDS)-0833, 2021). A site's number counts its element's sites in the structure's order.", "The gradients are those of the magnetic state, whose order, uneven filling of the orbitals or slight distortion can give a site a gradient or an asymmetry that the structure's symmetry forbids. Where it makes a site's atoms differ, the largest is given. An NQR line leaves out the hyperfine field of that order, which would split it.", "Our tests had no ²H, and no ¹⁴N in a molecule. Where water or a CH₃, NH₃ or NH₄ group turns, a measured coupling is an average, and can be far smaller.", "The remaining notes are on the crystal's structure and ground state.", "Without a U, the gap in r²SCAN+rVV10 of a compound with moments on an open d shell can be several times too narrow.", "r²SCAN+rVV10 can choose the wrong magnetic order, or give one to a crystal that really has none."], "caution": "Some of these results are doubtful; see the notes after them.", "values": {"sites": {"N": {"Vzz_1e21_V_per_m2": -7.25, "asymmetry": 0.32, "isotope": "14N", "quadrupole_coupling_size_MHz": 3.58, "highest_NQR_line_MHz": 2.98}, "H1": {"Vzz_1e21_V_per_m2": 2.79, "asymmetry": 0.09, "isotope": "2H", "quadrupole_coupling_size_MHz": 0.193, "highest_NQR_line_MHz": 0.149}, "H2": {"Vzz_1e21_V_per_m2": 2.84, "asymmetry": 0.07, "isotope": "2H", "quadrupole_coupling_size_MHz": 0.196, "highest_NQR_line_MHz": 0.151}, "H3": {"Vzz_1e21_V_per_m2": 2.81, "asymmetry": 0.08, "isotope": "2H", "quadrupole_coupling_size_MHz": 0.194, "highest_NQR_line_MHz": 0.149}, "H4": {"Vzz_1e21_V_per_m2": 2.67, "asymmetry": 0.08, "isotope": "2H", "quadrupole_coupling_size_MHz": 0.185, "highest_NQR_line_MHz": 0.142}, "H5": {"Vzz_1e21_V_per_m2": 2.71, "asymmetry": 0.06, "isotope": "2H", "quadrupole_coupling_size_MHz": 0.187, "highest_NQR_line_MHz": 0.143}, "H6": {"Vzz_1e21_V_per_m2": 3.54, "asymmetry": 0.1, "isotope": "2H", "quadrupole_coupling_size_MHz": 0.244, "highest_NQR_line_MHz": 0.189}, "H7": {"Vzz_1e21_V_per_m2": 3.35, "asymmetry": 0.09, "isotope": "2H", "quadrupole_coupling_size_MHz": 0.231, "highest_NQR_line_MHz": 0.179}, "Mn": {"Vzz_1e21_V_per_m2": 2.44, "asymmetry": 0.81, "Vzz_axis": "at 70° to its shortest bond (to O)", "isotope": "55Mn", "quadrupole_coupling_size_MHz": 19.4, "highest_NQR_line_MHz": 5.31}, "C1": {"Vzz_1e21_V_per_m2": 2.46, "asymmetry": 0.16}, "C2": {"Vzz_1e21_V_per_m2": 3.06, "asymmetry": 0.09}, "C3": {"Vzz_1e21_V_per_m2": 2.97, "asymmetry": 0.33}, "C4": {"Vzz_1e21_V_per_m2": 2.55, "asymmetry": 0.12}, "C5": {"Vzz_1e21_V_per_m2": 2.5, "asymmetry": 0.37}, "O1": {"Vzz_1e21_V_per_m2": 13.6, "asymmetry": 0.05, "isotope": "17O", "quadrupole_coupling_size_MHz": 8.39, "highest_NQR_line_MHz": 2.52}, "O2": {"Vzz_1e21_V_per_m2": 13.5, "asymmetry": 0.05, "isotope": "17O", "quadrupole_coupling_size_MHz": 8.34, "highest_NQR_line_MHz": 2.5}, "O3": {"Vzz_1e21_V_per_m2": 12.9, "asymmetry": 0.14, "isotope": "17O", "quadrupole_coupling_size_MHz": 7.99, "highest_NQR_line_MHz": 2.39}, "S": {"Vzz_1e21_V_per_m2": 0.82, "asymmetry": 0.57, "isotope": "33S", "quadrupole_coupling_size_MHz": 1.37, "highest_NQR_line_MHz": 0.724}}}, "structure": {"cell": {"a": 10.991, "b": 4.852, "c": 9.663}, "sites": [["N", "4c", 0.3374, 0.0652, 0], ["H", "2a", 0, 0.1215, 0.3566], ["H", "2a", 0, 0.3897, 0.7108], ["H", "4c", 0.1951, 0.4271, 0.1248], ["H", "4c", 0.2122, 0.1989, 0.4053], ["H", "4c", 0.2405, 0.111, 0.8181], ["H", "4c", 0.326, -0.0134, 0.6012], ["H", "4c", 0.3607, 0.2685, 0.0009], ["Mn", "2b", 0.5, 0.1445, 0.4194], ["C", "2a", 0, 0.0424, 0.9333], ["C", "2a", 0, 0.451, 0.1319], ["C", "4c", 0.1107, 0.143, 0.9818], ["C", "4c", 0.1102, 0.349, 0.0825], ["C", "4c", 0.2253, 0.0223, 0.9209], ["O", "2b", 0.5, 0.1188, 0.7422], ["O", "2b", 0.5, 0.4709, 0.5696], ["O", "4c", 0.3911, 0.4503, 0.2855], ["S", "2b", 0.5, 0.4218, 0.7218]], "relaxed_in": "r²SCAN+rVV10", "starting_structure": "a measured one from the Crystallography Open Database"}, "ground_state": {"method": "r²SCAN+rVV10", "program": "dft", "energy_above_hull_meV_per_atom": 146, "magnetic_order": "antiferromagnetic"}, "notes_on_the_results": {"notes": ["By Löwdin's projections, Mn's d orbitals hold 5.24 electrons, and dxy + dx²−y² − (dxz + dyz)/2 − dz² is +0.02, with z along the axis of Vzz. These counts move charge from anions to cations, so they compare only between sites with like neighbours, and to about 0.03 electron. A positive imbalance makes Vzz more positive, but uneven p orbitals, which aren't counted, often outweigh it.", "Where the asymmetry is near 1, Vzz's sign and axis say little."]}, "run_times": {"this_property": ["r²SCAN+rVV10 single point with electric field gradients (112 atoms, 36 k-points, spin-polarised): 85 s on 16 vCPUs (AMD EPYC).", "r²SCAN+rVV10 single point (112 atoms, 36 k-points, spin-polarised): 2.0 min on 16 vCPUs (AMD EPYC).", "Together these used 54 vCPU-minutes."]}}